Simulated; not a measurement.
{"formula": "Rb4NaCu3F12", "space_group": "I4/mmm", "property": "magnetic ground state among collinear orders", "method": {"name": "r²SCAN", "program": "dft", "known_error": "On insulators without a U in our tests, it told rightly whether a magnet has a net moment or is an antiferromagnet in 124 of 135, missed measured ordered moments by 0.4 μB on average, and gave an order to 9 of 22 that really have none. Its competing phases and elements may have used any of our builds. Put on one zero, their energies agreed within 0.13 meV per atom in nine of ten, but about one magnetic run in fifty ended in another state."}, "notes": ["The moments are spins alone, and a site's is that within a sphere whose radius is about 0.4 of its atom's shortest bond.", "A label such as Cu2 counts that element's sites, in the structure's order."], "caution": "Some of these results are doubtful; see the notes after them.", "values": {"magnetic_order": "antiferromagnetic", "kind_of_order_is_decided_in_this_method": false, "net_moment_μB_per_formula_unit": 0.0, "site_moments_μB": {"Cu2": [0.83, -0.83], "Cu1": [1.07, -1.07], "F4": [0.11, -0.11], "F3": [0.07, -0.07], "F2": [0.1, -0.1]}, "list_of_orders": [{"order": "parallel spins", "energy_meV_per_magnetic_atom": 0}, {"order": "the ground state's order (spins opposed in 1/3 of the Cu–Cu pairs at 4.12 Å and 2/3 at 5.83 Å)", "energy_meV_per_magnetic_atom": 1.4}, {"order": "spins opposed in 1/3 of the Cu–Cu pairs at 4.12 Å and half at 5.83 Å", "energy_meV_per_magnetic_atom": 3.2}, {"order": "spins opposed in half of the Cu–Cu pairs at 4.12 Å and half at 5.83 Å", "energy_meV_per_magnetic_atom": 21}, {"order": "spins opposed in all of the Cu–Cu pairs at 4.12 Å and none at 5.83 Å", "energy_meV_per_magnetic_atom": 71}]}, "structure": {"cell": {"a": 8.325, "c": 8.143}, "sites": [["Rb", "8f", 0.25, 0.25, 0.25], ["Na", "2a", 0, 0, 0], ["Cu", "2b", 0, 0, 0.5], ["Cu", "4c", 0, 0.5, 0], ["F", "4d", 0, 0.5, 0.25], ["F", "4e", 0, 0, 0.2695], ["F", "8i", 0.2766, 0, 0], ["F", "8j", 0.2629, 0.5, 0]], "relaxed_in": "r²SCAN", "starting_structure": "a calculated one from the Alexandria database"}, "ground_state": {"method": "r²SCAN", "program": "dft", "energy_above_hull_meV_per_atom": 0}, "notes_on_the_results": {"notes": ["By their coarse meshes of k-points, the list's energies can be several meV off.", "The crystal's relaxation began in space group Im-3m with 20 atoms in the primitive cell, and didn't keep that symmetry.", "The magnetic order is undecided, since the states that were compared may fill their orbitals differently. The values are for the one that ends lowest. Spins are opposed in all of the Cu2–Cu2 pairs at 4.07 Å and in none of the Cu1–Cu2 pairs at 4.16 Å. The spins form alternating (001) layers, 4.1 Å apart. In the usual cubic axes of the undistorted crystal, they are (100) layers. The pairs that F bridges at over 140° are Cu–F–Cu at 4.07 Å (180°), all opposed; and Cu–F–Cu at 4.16 Å (180°), all parallel.", "This is the lowest state found from seven collinear starts. The list's distances and energies, per Cu, are from rougher runs with fewer k-points, on the structure relaxed from parallel spins. With the two compared states relaxed and with the full k-points, this state lies 25 meV per Cu below parallel spins. The list leaves out further states, from +28 up. In the list, the states at 0, +1.4, +21 and +71 are metals.", "This order ends lower than in the list, after a relaxation that strains the crystal by up to 1.3% and shifts atoms by up to 0.11 Å.", "This order drops a symmetry axis through the Cu ions, whose partly filled d level can then take a filling of its orbitals that parallel spins may have missed. So its difference from parallel spins may not be a coupling of the spins, and the order is in doubt.", "Without a U, the gap in r²SCAN of a compound with moments on an open d shell can be several times too narrow."]}}